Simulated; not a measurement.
{"formula": "Ba2GaTiSe5", "space_group": "Cmc2_1", "property": "electric field gradients and quadrupole couplings", "method": {"name": "r²SCAN+rVV10", "program": "dft", "known_error": "In our tests on 74 crystals, none a known magnet or with a U, 83 quadrupole couplings lay typically 10% from the measured ones, but small ones can be far off, and in four salts with nearly degenerate d orbitals Fe's Mössbauer splittings were mostly 1.6 to 3 times too large."}, "notes": ["The gradients are for atoms at rest. Vzz is the tensor's principal value of largest size. A coupling is the size of eQVzz/h, for the isotope's tabulated quadrupole moment Q (Stone, IAEA, INDC(NDS)-0833, 2021). A site's number counts its element's sites in the structure's order.", "The gradients are those of the magnetic state, whose order, uneven filling of the orbitals or slight distortion can give a site a gradient or an asymmetry that the structure's symmetry forbids. Where it makes a site's atoms differ, the largest is given. An NQR line leaves out the hyperfine field of that order, which would split it.", "The remaining notes are on the crystal's structure and ground state.", "Without a U, the gap in r²SCAN+rVV10 of a compound with moments on an open d shell can be several times too narrow.", "r²SCAN+rVV10 can choose the wrong magnetic order, or give one to a crystal that really has none."], "caution": "The crystal's structure or ground state is in some doubt; see the notes after the results.", "structure": {"cell": {"a": 4.115, "b": 18.418, "c": 12.987}, "sites": [["Ba", "4a", 0, 0.1229, 0], ["Ba", "4a", 0, 0.1341, 0.3788], ["Ga", "4a", 0, 0.4381, 0.2563], ["Ti", "4a", 0, 0.2104, 0.6682], ["Se", "4a", 0, 0.054, 0.6502], ["Se", "4a", 0, 0.2957, 0.0424], ["Se", "4a", 0, 0.3104, 0.3091], ["Se", "4a", 0, 0.3442, 0.6861], ["Se", "4a", 0, 0.5012, 0.4137]], "relaxed_in": "r²SCAN+rVV10", "starting_structure": "a calculated one from the Alexandria database"}, "values": {"sites": {"Ba1": {"Vzz_1e21_V_per_m2": -7.56, "asymmetry": 0.31, "isotope": "137Ba", "quadrupole_coupling_size_MHz": 43.2, "highest_NQR_line_MHz": 21.9}, "Ba2": {"Vzz_1e21_V_per_m2": -2.27, "asymmetry": 0.72, "isotope": "137Ba", "quadrupole_coupling_size_MHz": 13.0, "highest_NQR_line_MHz": 7.02}, "Ga": {"Vzz_1e21_V_per_m2": -4.11, "asymmetry": 0.52, "Vzz_axis": "towards a neighbouring Se", "isotope": "69Ga", "quadrupole_coupling_size_MHz": 17.0, "highest_NQR_line_MHz": 8.87}, "Ti": {"Vzz_1e21_V_per_m2": 5.92, "asymmetry": 0.18, "isotope": "49Ti", "quadrupole_coupling_size_MHz": 35.3, "highest_NQR_line_MHz": 7.55}, "Se1": {"Vzz_1e21_V_per_m2": 21.0, "asymmetry": 0.59}, "Se2": {"Vzz_1e21_V_per_m2": 5.89, "asymmetry": 0.45}, "Se3": {"Vzz_1e21_V_per_m2": 12.3, "asymmetry": 0.49}, "Se4": {"Vzz_1e21_V_per_m2": -3.1, "asymmetry": 0.27}, "Se5": {"Vzz_1e21_V_per_m2": 25.6, "asymmetry": 0.15}}}, "ground_state": {"method": "r²SCAN+rVV10", "program": "dft", "energy_above_hull_meV_per_atom": 27, "magnetic_order": "antiferromagnetic", "kind_of_order_is_decided_in_this_method": false}, "notes_on_the_results": {"notes": ["By Löwdin's projections, Ga's p orbital along the axis of Vzz holds 0.60 electrons, and the two across it 0.58 each on average. These counts move charge from anions to cations, so they compare only between sites with like neighbours, and to about 0.03 electron. In our tests an imbalance of under 0.2 electron followed the gradient poorly.", "The remaining notes are on the crystal's structure and ground state.", "The magnetic order is undecided, since the lowest states are too close to rank with confidence."]}, "run_times": {"this_property": ["r²SCAN+rVV10 single point with electric field gradients (18 atoms, 80 k-points, spin-polarised): 2.4 min on 16 vCPUs (AMD EPYC).", "r²SCAN+rVV10 single point (18 atoms, 80 k-points, spin-polarised): 2.6 min on 16 vCPUs (AMD EPYC).", "Together these used 80 vCPU-minutes."]}}